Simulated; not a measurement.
{"formula": "Sc3Sb2S", "space_group": "P-3m1", "property": "relaxed structure and formation energy", "method": {"name": "r²SCAN", "program": "dft", "known_error": "On compounds other than oxides and halides in our tests, it missed measured formation enthalpies by 0.06 eV per atom and volumes by 1.6% on average. Its competing phases and elements may have used any of our builds. Put on one zero, their energies agreed within 0.13 meV per atom in nine of ten, but about one magnetic run in fifty ended in another state."}, "notes": ["A learned potential took the relaxation's first steps, and DFT finished it. No distortion of lower symmetry was looked for, except any that an order of spins or orbitals brings, so the crystal may be unstable against one.", "The values with spin–orbit coupling rest on a further run, with no atom moved. All the others leave it out.", "The hull is built from a list of measured and predicted phases of these elements, in the same method. Most of those were relaxed by a learned potential and then loosely by DFT, which in a few left the potential's cell as it was.", "In our tests the cohesive energies of 22 transition metals missed by 0.4 eV per atom on average, and a compound carries its elements' errors in proportion.", "The states at the Fermi level are averaged over about 0.1 eV.", "A label such as Sc1 counts that element's sites, in the structure's order.", "The formation energy is relative to hcp Sc (ferromagnetic in r²SCAN, unlike the real metal; the moments lower that metal by about 40 meV per Sc atom), rhombohedral Sb and orthorhombic S₈.", "Our list of phases has no other structure of this formula, so none was compared."], "values": {"formation_energy_eV_per_atom": -1.398, "energy_above_hull_meV_per_atom": 63, "cohesive_energy_eV_per_atom": 4.75, "band_gap_eV": 0.0, "states_at_fermi_level_per_eV_per_atom": 0.32, "unenhanced_sommerfeld_coefficient_mJ_per_K2_per_mol_of_atoms": 0.75, "density_g_per_cm3": 5.01, "volume_Å3_per_atom": 22.68, "magnetic_order": "none", "formation_energy_with_spin_orbit_eV_per_atom": -1.399, "band_gap_with_spin_orbit_eV": 0.0, "states_at_fermi_level_with_spin_orbit_per_eV_per_atom": 0.32, "dimensions_of_bonding": 3, "is_polar": false, "nearest_neighbours_Å": {"Sc–S": 2.7, "Sc–Sb": 2.9}, "neighbours": {"Sc1": "6 Sb at 2.90 Å [octahedron, angles 87 to 93°]", "Sc2": "3 S at 2.70 Å, 3 Sb at 2.90 Å and 3 Sc at 3.66 Å", "Sb": "6 Sc at 2.90 Å [octahedron, angles 87 to 93°]", "S": "6 Sc at 2.70 Å [SSc₆ octahedron, angles 85 to 95°]"}, "shortest_distances_of_other_pairs_Å": {"Sb–Sb": 3.98}, "lowest_mixture_of_other_formulas": [{"formula": "Sc2SbS", "space_group": "Pnma", "share_of_atoms": 0.667, "formation_energy_eV_per_atom": -1.631, "structure_is_from": "OQMD"}, {"formula": "ScSb", "space_group": "Fm-3m", "share_of_atoms": 0.333, "formation_energy_eV_per_atom": -1.121, "structure_is_from": "the Materials Project"}], "energy_above_that_mixture_meV_per_atom": 63}, "structure": {"cell": {"a": 3.981, "c": 9.913}, "sites": [["Sc", "1a", 0, 0, 0], ["Sc", "2d", "1/3", "2/3", 0.3564], ["Sb", "2d", "1/3", "2/3", 0.8221], ["S", "1b", 0, 0, 0.5]], "relaxed_in": "r²SCAN", "before_relaxation": {"source": "a calculated one from the Open Quantum Materials Database", "space_group": "P-3m1", "cell": {"a": 3.978, "c": 9.941}, "sites": [["Sc", "1a", 0, 0, 0], ["Sc", "2d", "1/3", "2/3", 0.3588], ["Sb", "2d", "1/3", "2/3", 0.8219], ["S", "1b", 0, 0, 0.5]]}}, "notes_on_the_results": {"notes": ["Through its 3 S, Sc2 shares edges with 3 Sc, and corners with 9 Sc (Sc–S–Sc 95 to 180°). That count leaves out Sb.", "No lower state came from starting with parallel spins."]}, "run_times": {"relaxation_and_ground_state": ["The learned potential PET-MAD, first guess at the structure, which DFT may not use (6 atoms): 13 s on 4 vCPUs (Intel Xeon).", "r²SCAN single point, 5 runs (6 atoms): from 6 s (72 k-points, spin-polarised) to 9 s (243 k-points, spin-polarised, light settings) on 4 vCPUs, summing to 36 s.", "r²SCAN relaxation (6 atoms, 400 k-points, 4 steps): 8 s on 4 vCPUs (AMD EPYC 9R45).", "r²SCAN single point with band energies (6 atoms, 400 k-points, bands at 235 k-points): 9 s on 4 vCPUs (AMD EPYC).", "r²SCAN single point with density of states (6 atoms, 144 k-points, 1,152-point k-mesh for the density of states): 5 s on 4 vCPUs (AMD EPYC 9R45).", "r²SCAN+SOC single point with density of states (6 atoms, 144 k-points, 1,152-point k-mesh for the density of states): 30 s on 4 vCPUs (Intel Xeon 6975P-C).", "Together these used 6.7 vCPU-minutes."]}}